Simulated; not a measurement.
{"formula": "ScTiFe4", "space_group": "F-43m", "property": "Bader charges", "method": {"name": "r²SCAN, with Bader's analysis of the density", "program": "our DFT code", "known_error": "In our tests on over 100 crystals, our DFT code's and VASP's mean charges of an element differed by 0.01 e in the median, and by about 0.3 e at most, in perchlorates, where our DFT code's match a calculation with all the electrons."}, "notes": ["A Bader charge is not an oxidation state: in a salt it's usually smaller, and in an alloy it also counts how the atoms share the space.", "Our own script averages the atoms' charges, and gives any maximum of the density on a bond between two like atoms of a non-metal or metalloid to those atoms.", "Electrons between the atoms, as in an electride, count as an atom's unless the density has a maximum there.", "The remaining notes are on the crystal's structure and ground state.", "r²SCAN can give a metal moments that are too large, or that the real one lacks, and can choose the wrong order."], "values": {"mean_charges_e": {"Sc": 1.46, "Ti": 1.17, "Fe": -0.66}, "mean_basin_volumes_Å3": {"Sc": 10.6, "Ti": 11.8, "Fe": 15.3}}, "structure": {"cell": {"a": 6.947}, "sites": [["Sc", "4a", 0, 0, 0], ["Ti", "4c", 0.25, 0.25, 0.25], ["Fe", "16e", 0.6251, 0.6251, 0.6251]], "relaxed_in": "r²SCAN", "starting_structure": "a calculated one from the Alexandria database"}, "ground_state": {"method": "r²SCAN", "program": "our DFT code", "energy_above_hull_meV_per_atom": 0, "magnetic_order": "ferrimagnetic"}, "run_times": {"this_property": ["Our DFT code, r²SCAN single point with Bader charges (6 atoms, 1,024 k-points, spin-polarised): 43 s on 4 vCPUs (Intel Xeon)."]}}